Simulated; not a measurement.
{"formula": "Na2AgCaF6", "space_group": "P1", "property": "relaxed structure and formation energy", "method": {"name": "r²SCAN", "program": "dft", "known_error": "On oxides and halides in our tests, it missed measured formation enthalpies by 0.07 eV per atom and volumes by 1% on average. Its competing phases and elements may have used any of our builds. Put on one zero, their energies agreed within 0.13 meV per atom in nine of ten, but about one magnetic run in fifty ended in another state."}, "notes": ["A learned potential took the relaxation's first steps, and DFT finished it. No distortion of lower symmetry was looked for, except any that an order of spins or orbitals brings, so the crystal may be unstable against one.", "The hull is built from a list of measured and predicted phases of these elements, in the same method. Most of those were relaxed by a learned potential and then loosely by DFT, which in a few left the potential's cell as it was.", "In our tests the cohesive energies of 22 transition metals missed by 0.4 eV per atom on average, and a compound carries its elements' errors in proportion.", "A label such as Na1 counts that element's sites, in the structure's order.", "The formation energy is relative to bcc Na, fcc Ag, fcc Ca and F₂ molecules.", "Our list of phases has no other structure of this formula, so none was compared.", "r²SCAN can choose the wrong magnetic order, or give one to a crystal that really has none."], "caution": "Some of these results are doubtful; see the notes after them.", "structure": {"cell": {"a": 5.609, "b": 5.784, "c": 5.95, "alpha": 62.15, "beta": 89.88, "gamma": 62.03}, "sites": [["Na", "1a", 0, 0, 0], ["Na", "1a", 0.4958, 0.9993, 0.4966], ["Ag", "1a", 0.7096, 0.5767, 0.1232], ["Ca", "1a", 0.2108, 0.5678, 0.6317], ["F", "1a", 0.1148, 0.039, 0.3371], ["F", "1a", 0.2975, 0.1016, 0.7976], ["F", "1a", 0.4367, 0.4706, 0.3351], ["F", "1a", 0.6031, 0.4704, 0.8534], ["F", "1a", 0.8153, 0.7439, 0.3324], ["F", "1a", 0.914, 0.7483, 0.8454]], "relaxed_in": "r²SCAN", "before_relaxation": {"source": "a calculated one from the Alexandria database", "space_group": "P1", "cell": {"a": 5.708, "b": 5.881, "c": 6.049, "alpha": 62.45, "beta": 89.86, "gamma": 62.07}, "sites": [["Na", "1a", 0, 0, 0], ["Na", "1a", 0.4953, 0.996, 0.4985], ["Ag", "1a", 0.7113, 0.5713, 0.1261], ["Ca", "1a", 0.2118, 0.564, 0.6333], ["F", "1a", 0.1156, 0.0309, 0.3439], ["F", "1a", 0.3003, 0.1007, 0.8025], ["F", "1a", 0.4423, 0.4622, 0.342], ["F", "1a", 0.601, 0.4654, 0.8563], ["F", "1a", 0.8195, 0.7362, 0.3376], ["F", "1a", 0.9188, 0.7399, 0.8497]]}}, "values": {"formation_energy_eV_per_atom": -2.8, "energy_above_hull_meV_per_atom": 66, "cohesive_energy_eV_per_atom": 4.04, "band_gap_eV": 1.06, "gap_is_direct": false, "least_direct_gap_eV": 1.1, "density_g_per_cm3": 3.53, "volume_Å3_per_atom": 14.48, "magnetic_order": "ferromagnetic", "kind_of_order_is_decided_in_this_method": false, "net_moment_μB_per_formula_unit": 1.0, "dimensions_of_bonding": 3, "is_polar": true, "nearest_neighbours_Å": {"Ag–F": 2.11, "Ca–F": 2.18, "Na–F": 2.2}, "neighbours": {"Na1 and Na2": "6 F at 2.20 to 2.58 Å [NaF₆ octahedron, uneven bonds, angles 70 to 111°]", "Ag": "6 F (4 at 2.11 to 2.14 and 2 at 2.48 to 2.50 Å) [AgF₆ octahedron, uneven bonds, angles 80 to 102°]", "Ca": "6 F at 2.18 to 2.31 Å [CaF₆ octahedron, angles 80 to 103°]", "F1 and F2": "2 Na at 2.20 to 2.27 Å, 1 Ca at 2.18 to 2.23 Å and 1 Ag at 2.48 to 2.50 Å", "F3": "1 Ag at 2.11 Å, 2 Na at 2.27 and 2.58 Å and 1 Ca at 2.30 Å", "F4, F5 and F6": "1 Ag at 2.12 to 2.14 Å, 1 Ca at 2.25 to 2.31 Å and 2 Na at 2.26 to 2.54 Å"}, "shortest_distances_of_other_pairs_Å": {"Na–Ag": 3.17, "Na–Ca": 3.2}, "lowest_mixture_of_other_formulas": [{"formula": "Na2AgF4", "space_group": "P2_1/c", "share_of_atoms": 0.7, "formation_energy_eV_per_atom": -2.275, "structure_is_from": "the Materials Project"}, {"formula": "CaF2", "space_group": "Fm-3m", "share_of_atoms": 0.3, "formation_energy_eV_per_atom": -4.245, "structure_is_from": "the Materials Project"}], "energy_above_that_mixture_meV_per_atom": 66}, "notes_on_the_results": {"notes": ["Another state ties with parallel spins, which are shown by convention.", "The lowest orders that were compared lie within 1 meV per magnetic atom of each other, so in this method the crystal would order only below about 10 K, if at all, unless other pairs of spins couple more strongly.", "Through its 6 F, Na1 shares a face with 1 Ca, edges with 3 Ag, and corners with 6 Na (Na–F–Na 121 to 132°) and 3 Ca. Through its 6 F, Na2 shares a face with 1 Ag, edges with 3 Ca, and corners with 6 Na (Na–F–Na 121 to 132°) and 3 Ag. Through its 6 F, Ag shares a face with 1 Na, edges with 3 Na, and corners with 3 Na and 6 Ca. Through its 6 F, Ca shares a face with 1 Na, edges with 3 Na, and corners with 3 Na and 6 Ag.", "The magnetic order is undecided, since the lowest states are too close to rank with confidence.", "The gap depends on the order: in r²SCAN and on the same k-points, another state, with opposed spins and no net moment, has a gap that is 0.07 eV wider.", "The band gap is indirect, from the zone-boundary point k = (0, 0.5, 0.5) to the zone-boundary point k = (0.5, 0.5, 0.5). Both edges of the gap belong to the minority spin. The least direct gap within one spin lies at a point near k = (0.47, 0.71, 0.5). Here k is in the reciprocal axes of the conventional cell.", "Without a U, the gap in r²SCAN of a compound with moments on an open d shell can be several times too narrow."]}, "run_times": {"relaxation_and_ground_state": ["The learned potential PET-MAD, first guess at the structure, which DFT may not use (10 atoms): 15 s on 4 vCPUs (Intel Xeon).", "r²SCAN single point, 13 runs: from 12 s (10 atoms, 48 k-points, light settings) to 38 s (20 atoms, 24 k-points, spin-polarised, light settings) on 4 vCPUs (Intel Xeon), summing to 6.2 min.", "r²SCAN single point, 3 runs (spin-polarised): from 23 s (10 atoms, 294 k-points) to 49 s (20 atoms, 140 k-points) on 16 vCPUs (Intel Xeon), summing to 1.8 min.", "r²SCAN relaxation (10 atoms, 4×4×4 k-mesh, spin-polarised, 6 steps): 19 s on 16 vCPUs (Intel Xeon).", "r²SCAN single point with band energies, 3 runs (10 atoms, 280 k-points, spin-polarised): from 16 s (bands at 15 k-points) to 41 s (bands at 247 k-points) on 16 vCPUs, summing to 94 s.", "Together these used 85 vCPU-minutes."]}}